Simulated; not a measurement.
{"material": "IrGa on 6H-SiC(000-1)", "family": "contacts to silicon carbide", "design": {"semiconductor": "6H-SiC", "face": "(000-1)", "contact": "IrGa"}, "name": "IrGa on 6H-SiC(000-1)", "semiconductor": "6H-SiC", "semiconductor_face": "(000-1)", "contact": "IrGa", "contact_structure": "relaxed from COD 1523837", "contact_space_group": "Pm-3m", "spin": "none, so any magnetic order is left out", "terminating_element": null, "segregated_element": null, "method": "Periodic cells of alternating semiconductor and contact, each with two interfaces and its own orientation of the contact, which takes the strain. The learned potential PET-MAD chose each cell's endings and arrangement. Our DFT code then relaxed all but the semiconductor's middle in r²SCAN (PAW, 480 eV). A barrier joins r²SCAN's Fermi level to the bulk's HSE06 band edges through the electrostatic potential in that middle, with spin–orbit coupling in the valence edge. It is the named face's, and the interface energy is the mean of that face's and the opposite one's. The interface energy is against the bulk semiconductor and the strained contact, whose strain energy is the learned potential's, at the chemical potentials given, which are in the middle of any range that is left free, and against the pure element for any added atoms. That with no reservoir has each cell at the potentials that favour it least, of those that the two crystals allow. A relaxation has settled once its forces are under 0.12 eV/Å and the next step promises under 0.03 eV, or once they are under 0.35 eV/Å and two steps have gained under 0.03 eV.", "check_against_measurements": {"summary": "This method failed its comparison with measurements on such contacts. Against 8 published barriers of cleanly laid or reacted contacts on bare 6H-SiC, it was 0.39 eV off (root mean square), and 0.18 eV too high on average. Seven more, on oxygen-covered 3C-SiC, were 0.71 eV too low. Over all 15, the difference between two contacts was 0.51 eV off, which is worse than the 0.41 eV of predicting none, and had the right sign in only 12 of 23 pairs that differ by 0.2 eV or more. Most compounds, and interface energies, are unchecked. The calculated gaps are 0.11 to 0.14 eV under the measured ones in Hara's thesis (Kyoto University). So these values are this method's, and aren't known to be a real contact's.", "properties": {}}, "notes": ["with one cell, the barrier is that of the arrangement found, and another search could give a different one", "on this polar face the barrier is rough, as the potential's slope in the semiconductor's middle is followed in a straight line to the face", "every interface is clean and at 0 K; the search lets the outer 3 to 4 Å of each crystal mix, which for a reactive metal can take up most or all of the contact, as that may be only 11 Å thick", "the search is short and can miss the lowest arrangement, and the barriers have no image lowering or band bending", "the k-mesh is shifted to leave out the zone's centre, so states at a band's very edge aren't sampled; a negative barrier means that the Fermi level lies in the band, and its size is rough", "VASP supplied the band edges' small steps from the k-mesh to the true extrema, and the spin–orbit shift", "the search could add or remove outer atoms, so the element that meets the contact needn't be the one that usually ends this face"], "electron_barrier_eV": 1.33, "hole_barrier_eV": 1.58, "hse06_band_gap_eV": 2.91, "interface_energy_J_per_m2": 0.97, "interface_energy_with_no_reservoir_J_per_m2": 1.48, "values_are": "means over the cells", "cells_without_a_result": 0, "barrier_standard_error_eV": 0.27, "barrier_standard_error_is": "from the 0.27 eV by which such a contact's cells usually scatter", "chemical_potentials_against_the_elements_eV": {"Si": -0.36, "C": -0.36, "Ir": -0.43, "Ga": -0.43}, "cells": [{"contact_face": "(111)", "contact_strains_percent": [-4.9, -4.9], "area_angstrom2": 57.4, "formula": "C55Ga25Ir27Si63", "electron_barrier_eV": 1.33, "hole_barrier_eV": 1.58, "interface_energy_J_per_m2": 0.97, "rough_electron_barrier_at_the_opposite_face_eV": 1.74, "k_mesh": [4, 4, 1], "largest_force_eV_per_angstrom": 0.073, "relaxation_settled": true, "thickest_mixed_layer_angstrom": 0.0, "contact_atoms": 52, "contact_atoms_over_3.6_angstrom_from_the_semiconductors": 36, "structure_from_the_learned_potential": {"lattice_angstrom": [[6.153, 5.329, 0.0], [-7.692, 2.664, 0.0], [4.854, 1.747, 35.062]], "species": ["Ga", "Ga", "Ga", "Ga", "Ir", "Ir", "Ir", "Ir", "Ga", "Ga", "Ga", "Ga", "Ga", "Ir", "Ir", "Ir", "Si", "Si", "Si", "Si", "Si", "Si", "Si", "C", "C", "C", "C", "C", "C", "Si", "Si", "Si", "Si", "Si", "Si", "Si", "C", "C", "C", "C", "C", "C", "C", "Si", "Si", "Si", "Si", "Si", "Si", "Si", "C", "C", "C", "C", "C", "C", "C", "Si", "Si", "Si", "Si", "Si", "Si", "Si", "C", "C", "C", "C", "C", "C", "C", "Si", "Si", "Si", "Si", "Si", "Si", "Si", "C", "C", "C", "C", "C", "C", "C", "Si", "Si", "Si", "Si", "Si", "Si", "Si", "C", "C", "C", "C", "C", "C", "C", "Si", "Si", "Si", "Si", "Si", "Si", "Si", "C", "C", "C", "C", "C", "C", "C", "Si", "Si", "Si", "Si", "Si", "Si", "Si", "C", "C", "C", "C", "C", "C", "C", "Si", "Si", "Si", "Si", "Si", "Si", "Si", "Ir", "Ir", "Ir", "Ir", "Ga", "Ga", "Ga", "Ga", "Ir", "Ir", "Ir", "Ir", "Ga", "Ga", "Ga", "Ga", "Ir", "Ir", "Ir", "Ir", "Ga", "Ga", "Ga", "Ga", "Ir", "Ir", "Ir", "Ir", "Ga", "Ga", "Ga", "Ga", "Ir", "Ir", "Ir", "Ir"], "cartesian_positions_angstrom": [[-0.282, 7.138, -15.351], [-3.331, 4.401, -15.243], [0.479, 3.14, -15.22], [3.7, 5.863, -15.164], [2.859, 3.616, -14.612], [-4.141, 2.183, -14.4], [-1.061, 4.95, -14.369], [-0.105, 0.94, -14.183], [1.271, 5.234, -13.419], [-2.588, 6.704, -13.27], [-1.899, 2.591, -13.202], [1.787, 2.197, -12.867], [0.07, 7.548, -12.754], [-3.436, 4.496, -12.635], [3.471, 5.694, -12.408], [-0.031, 3.652, -11.9], [-1.841, 4.648, -10.753], [1.794, 4.703, -10.759], [-4.542, 4.535, -10.426], [4.538, 4.677, -10.42], [-3.025, 1.78, -10.394], [-0.027, 7.239, -10.388], [0.018, 2.192, -10.029], [-1.603, 6.332, -9.886], [1.508, 6.308, -9.779], [-3.042, 3.58, -9.749], [3.061, 3.656, -9.768], [-6.139, 3.7, -9.758], [-1.481, 1.044, -9.636], [-1.559, 6.226, -7.953], [1.529, 6.218, -7.904], [3.057, 3.583, -7.888], [-3.059, 3.56, -7.868], [-6.126, 3.574, -7.868], [0.0, 3.452, -7.893], [-1.539, 0.912, -7.8], [-0.019, 5.296, -7.337], [-3.084, 5.348, -7.28], [-1.519, 7.99, -7.254], [-4.606, 2.662, -7.254], [3.063, 5.34, -7.239], [1.565, 2.665, -7.206], [-1.552, 2.673, -7.178], [-4.612, 2.664, -5.358], [-3.075, 5.337, -5.37], [-1.538, 2.673, -5.319], [-0.006, 5.319, -5.391], [0.01, -0.006, -5.356], [1.546, 2.668, -5.334], [3.07, 5.331, -5.35], [-6.15, 3.55, -4.714], [3.084, 3.556, -4.713], [-3.082, 3.561, -4.713], [-1.534, 6.212, -4.731], [-1.536, 0.884, -4.714], [0.006, 3.558, -4.712], [1.527, 6.214, -4.729], [-6.153, 3.553, -2.831], [3.077, 3.553, -2.831], [-3.077, 3.553, -2.831], [-1.538, 6.217, -2.831], [-1.538, 0.888, -2.831], [0.0, 3.553, -2.831], [1.538, 6.217, -2.831], [0.0, 1.776, -2.204], [1.538, 4.441, -2.204], [-4.615, 4.441, -2.204], [4.615, 4.441, -2.204], [-3.077, 1.776, -2.204], [-1.538, 4.441, -2.204], [0.0, 7.105, -2.204], [0.0, 1.776, -0.317], [1.538, 4.441, -0.317], [-4.615, 4.441, -0.317], [4.615, 4.441, -0.317], [-3.077, 1.776, -0.317], [-1.538, 4.441, -0.317], [0.0, 7.105, -0.317], [-4.615, 2.664, 0.307], [-3.077, 5.329, 0.307], [-1.538, 2.664, 0.307], [0.0, 5.329, 0.307], [0.0, 0.0, 0.307], [1.538, 2.664, 0.307], [3.077, 5.329, 0.307], [-4.615, 2.664, 2.2], [-3.077, 5.329, 2.2], [-1.538, 2.664, 2.2], [0.0, 5.329, 2.2], [0.0, 0.0, 2.2], [1.538, 2.664, 2.2], [3.077, 5.329, 2.2], [0.0, 1.776, 2.831], [1.538, 4.441, 2.831], [-4.615, 4.441, 2.831], [4.615, 4.441, 2.831], [-3.077, 1.776, 2.831], [-1.538, 4.441, 2.831], [0.0, 7.105, 2.831], [-0.0, 1.774, 4.697], [1.551, 4.445, 4.725], [-4.612, 4.448, 4.718], [4.622, 4.431, 4.718], [-3.088, 1.783, 4.726], [-1.549, 4.437, 4.718], [-0.002, 7.088, 4.726], [-6.147, 3.544, 5.303], [3.093, 3.559, 5.38], [-3.092, 3.561, 5.38], [-1.54, 6.196, 5.38], [-1.547, 0.883, 5.303], [0.002, 3.559, 5.302], [1.538, 6.215, 5.395], [0.0, 3.557, 7.165], [-6.148, 3.544, 7.166], [-1.547, 0.882, 7.167], [3.092, 3.56, 7.296], [-1.537, 6.195, 7.296], [-3.094, 3.557, 7.296], [1.537, 6.214, 7.315], [1.535, 2.649, 7.748], [-0.01, 0.004, 7.75], [-1.526, 2.664, 7.749], [0.0, 5.295, 7.93], [-4.642, 2.674, 7.931], [3.101, 5.341, 7.931], [-3.078, 5.325, 7.992], [1.181, 2.652, 9.574], [0.17, 0.309, 9.575], [-1.352, 2.361, 9.576], [0.196, 4.892, 9.812], [3.352, 5.714, 9.813], [-5.091, 2.708, 9.813], [-3.079, 5.329, 9.943], [-1.502, 3.966, 11.229], [5.005, 4.713, 11.232], [-5.048, 4.642, 11.23], [1.536, 6.212, 11.291], [0.9, 3.851, 12.164], [-6.344, 2.617, 12.161], [-2.255, 1.516, 12.17], [-3.079, 5.328, 12.61], [0.0, 1.773, 13.284], [-0.726, 5.812, 13.337], [3.018, 4.462, 13.333], [-3.842, 3.048, 13.338], [5.368, 4.892, 14.128], [-1.527, 3.557, 14.119], [2.305, 2.207, 14.134], [1.536, 6.214, 14.192], [-6.166, 2.678, 15.167], [-2.292, 1.334, 15.17], [-3.076, 5.326, 15.213], [0.754, 3.98, 15.167], [-3.848, 3.099, 16.037], [-0.002, 1.776, 16.063], [-0.763, 5.774, 16.048], [3.065, 4.442, 16.02], [5.37, 4.879, 16.976], [1.54, 6.206, 16.977], [2.309, 2.225, 16.978], [-1.537, 3.556, 16.975], [-6.164, 2.665, 17.871], [-2.302, 1.332, 17.95], [-3.074, 5.322, 17.962], [0.762, 3.991, 17.955], [3.086, 4.428, 18.785], [-0.777, 5.783, 18.814], [-0.001, 1.768, 18.801], [-3.853, 3.104, 18.776]]}, "structure_relaxed_in_r2scan": {"lattice_angstrom": [[6.153, 5.329, 0.0], [-7.692, 2.664, 0.0], [4.886, 1.722, 35.092]], "species": ["Ga", "Ga", "Ga", "Ga", "Ir", "Ir", "Ir", "Ir", "Ga", "Ga", "Ga", "Ga", "Ga", "Ir", "Ir", "Ir", "Si", "Si", "Si", "Si", "Si", "Si", "Si", "C", "C", "C", "C", "C", "C", "Si", "Si", "Si", "Si", "Si", "Si", "Si", "C", "C", "C", "C", "C", "C", "C", "Si", "Si", "Si", "Si", "Si", "Si", "Si", "C", "C", "C", "C", "C", "C", "C", "Si", "Si", "Si", "Si", "Si", "Si", "Si", "C", "C", "C", "C", "C", "C", "C", "Si", "Si", "Si", "Si", "Si", "Si", "Si", "C", "C", "C", "C", "C", "C", "C", "Si", "Si", "Si", "Si", "Si", "Si", "Si", "C", "C", "C", "C", "C", "C", "C", "Si", "Si", "Si", "Si", "Si", "Si", "Si", "C", "C", "C", "C", "C", "C", "C", "Si", "Si", "Si", "Si", "Si", "Si", "Si", "C", "C", "C", "C", "C", "C", "C", "Si", "Si", "Si", "Si", "Si", "Si", "Si", "Ir", "Ir", "Ir", "Ir", "Ga", "Ga", "Ga", "Ga", "Ir", "Ir", "Ir", "Ir", "Ga", "Ga", "Ga", "Ga", "Ir", "Ir", "Ir", "Ir", "Ga", "Ga", "Ga", "Ga", "Ir", "Ir", "Ir", "Ir", "Ga", "Ga", "Ga", "Ga", "Ir", "Ir", "Ir", "Ir"], "cartesian_positions_angstrom": [[-0.304, 7.165, -15.379], [-3.369, 4.432, -15.261], [0.468, 3.171, -15.192], [3.661, 5.867, -15.146], [2.838, 3.633, -14.555], [-4.173, 2.202, -14.437], [-1.093, 4.988, -14.402], [-0.136, 0.964, -14.211], [1.231, 5.282, -13.414], [-2.576, 6.734, -13.216], [-1.958, 2.602, -13.194], [1.77, 2.14, -12.84], [0.043, 7.54, -12.776], [-3.46, 4.528, -12.653], [3.446, 5.702, -12.407], [-0.035, 3.637, -11.951], [-1.839, 4.627, -10.758], [1.805, 4.706, -10.773], [-4.524, 4.541, -10.418], [4.539, 4.69, -10.412], [-3.017, 1.768, -10.381], [-0.022, 7.24, -10.398], [0.027, 2.204, -10.033], [-1.598, 6.319, -9.898], [1.505, 6.301, -9.782], [-3.024, 3.568, -9.741], [3.062, 3.658, -9.768], [-6.129, 3.708, -9.766], [-1.464, 1.053, -9.626], [-1.557, 6.22, -7.95], [1.528, 6.215, -7.901], [3.057, 3.578, -7.883], [-3.054, 3.548, -7.856], [-6.117, 3.575, -7.864], [0.006, 3.448, -7.886], [-1.529, 0.913, -7.792], [-0.016, 5.292, -7.335], [-3.083, 5.341, -7.278], [-1.512, 7.987, -7.253], [-4.604, 2.657, -7.247], [3.068, 5.338, -7.24], [1.567, 2.661, -7.199], [-1.546, 2.67, -7.168], [-4.612, 2.661, -5.353], [-3.076, 5.335, -5.367], [-1.538, 2.67, -5.315], [-0.006, 5.315, -5.389], [0.012, -0.009, -5.356], [1.549, 2.664, -5.332], [3.072, 5.33, -5.35], [-6.15, 3.548, -4.712], [3.084, 3.557, -4.712], [-3.082, 3.56, -4.711], [-1.534, 6.209, -4.73], [-1.534, 0.882, -4.714], [0.007, 3.555, -4.711], [1.53, 6.212, -4.729], [-6.153, 3.553, -2.831], [3.077, 3.553, -2.831], [-3.077, 3.553, -2.831], [-1.538, 6.217, -2.831], [-1.538, 0.888, -2.831], [0.0, 3.553, -2.831], [1.538, 6.217, -2.831], [0.0, 1.776, -2.204], [1.538, 4.441, -2.204], [-4.615, 4.441, -2.204], [4.615, 4.441, -2.204], [-3.077, 1.776, -2.204], [-1.538, 4.441, -2.204], [0.0, 7.105, -2.204], [0.0, 1.776, -0.317], [1.538, 4.441, -0.317], [-4.615, 4.441, -0.317], [4.615, 4.441, -0.317], [-3.077, 1.776, -0.317], [-1.538, 4.441, -0.317], [0.0, 7.105, -0.317], [-4.615, 2.664, 0.307], [-3.077, 5.329, 0.307], [-1.538, 2.664, 0.307], [0.0, 5.329, 0.307], [0.0, 0.0, 0.307], [1.538, 2.664, 0.307], [3.077, 5.329, 0.307], [-4.615, 2.664, 2.2], [-3.077, 5.329, 2.2], [-1.538, 2.664, 2.2], [0.0, 5.329, 2.2], [0.0, 0.0, 2.2], [1.538, 2.664, 2.2], [3.077, 5.329, 2.2], [0.0, 1.776, 2.831], [1.538, 4.441, 2.831], [-4.615, 4.441, 2.831], [4.615, 4.441, 2.831], [-3.077, 1.776, 2.831], [-1.538, 4.441, 2.831], [0.0, 7.105, 2.831], [-0.0, 1.776, 4.698], [1.552, 4.448, 4.725], [-4.61, 4.45, 4.718], [4.62, 4.433, 4.718], [-3.089, 1.785, 4.725], [-1.548, 4.441, 4.718], [-0.001, 7.091, 4.725], [-6.147, 3.546, 5.299], [3.091, 3.56, 5.378], [-3.09, 3.562, 5.377], [-1.54, 6.202, 5.378], [-1.548, 0.886, 5.3], [0.002, 3.562, 5.299], [1.538, 6.217, 5.392], [0.002, 3.563, 7.156], [-6.148, 3.544, 7.156], [-1.55, 0.886, 7.158], [3.091, 3.562, 7.294], [-1.539, 6.2, 7.294], [-3.092, 3.561, 7.292], [1.538, 6.216, 7.311], [1.53, 2.647, 7.747], [-0.012, 0.016, 7.75], [-1.52, 2.666, 7.748], [0.001, 5.296, 7.928], [-4.645, 2.677, 7.926], [3.102, 5.347, 7.93], [-3.078, 5.328, 7.988], [1.204, 2.67, 9.572], [0.169, 0.286, 9.578], [-1.379, 2.37, 9.573], [0.195, 4.872, 9.803], [3.361, 5.733, 9.808], [-5.106, 2.712, 9.8], [-3.082, 5.327, 9.92], [-1.522, 3.984, 11.219], [5.001, 4.686, 11.225], [-5.018, 4.655, 11.214], [1.528, 6.212, 11.3], [0.918, 3.847, 12.127], [-6.342, 2.614, 12.133], [-2.269, 1.529, 12.141], [-3.073, 5.324, 12.623], [-0.003, 1.775, 13.274], [-0.72, 5.804, 13.352], [3.023, 4.452, 13.356], [-3.857, 3.053, 13.359], [5.375, 4.895, 14.129], [-1.53, 3.547, 14.116], [2.289, 2.207, 14.14], [1.54, 6.206, 14.188], [-6.163, 2.673, 15.192], [-2.283, 1.331, 15.187], [-3.073, 5.319, 15.205], [0.743, 3.975, 15.206], [-3.845, 3.096, 16.052], [-0.001, 1.768, 16.084], [-0.766, 5.774, 16.072], [3.064, 4.435, 16.038], [5.365, 4.87, 16.993], [1.556, 6.207, 17.016], [2.321, 2.22, 17.01], [-1.547, 3.548, 17.01], [-6.165, 2.664, 17.912], [-2.303, 1.321, 17.981], [-3.072, 5.328, 17.978], [0.774, 3.986, 17.971], [3.095, 4.413, 18.844], [-0.777, 5.784, 18.818], [0.004, 1.757, 18.82], [-3.859, 3.117, 18.819]]}}], "notes_on_the_results": {"notes": ["the search could add or remove atoms at the chemical potentials given, as if from a reservoir, and the interface energy includes what that gained; had the two crystals been their only source, with pure elements left over, the same cells would give 1.48 J/m², or less if those elements reacted in turn"]}, "run_times": ["structure search with the learned potential PET-MAD (170 atoms): 914 s on 16 vCPUs (AMD EPYC).", "r²SCAN relaxation in our DFT code (170 atoms): 120 s on 16 vCPUs (AMD EPYC).", "r²SCAN single point in our DFT code (170 atoms): 916 s on 16 vCPUs (Intel Xeon)."]}